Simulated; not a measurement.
{"formula": "Y2O2S", "space_group": "P-3m1", "property": "Seebeck coefficient against doping and temperature", "of": {"carriers": "electrons"}, "method": {"name": "Boltzmann equation at a constant relaxation time, on r²SCAN's bands with spin–orbit coupling", "program": "The DFT code and BoltzTraP2 26.3.1", "known_error": "In our only tests with gaps over 1 eV in r²SCAN, on three oxides and TiCoSb, whose gaps reach 2.2 eV, it fell short of all 14 measured coefficients, typically by a third."}, "notes": ["BoltzTraP2 interpolated the bands from 129 k-points that symmetry leaves distinct, and misses further points near the edges by about 1 meV.", "Each mass is that of one parabolic band with as many electrons and the same conductivity or Seebeck coefficient.", "The values without an axis are for grains of all orientations side by side.", "While one sign of carrier conducts, the coefficient depends on how the relaxation time changes with energy, and not on its length. The second set of values has scattering in proportion to the density of states, which in doped crystals missed measurements by more, nearly always falling short, and sometimes had the wrong sign.", "The highest power factor is sought among the dopings of 10¹⁷ to 10²¹ per cm³ that give the coefficient the carriers' own sign, and leave the Fermi level within 0.5 eV of the gap.", "Doping only moves the Fermi level in the static crystal's bands, which is crude at 10²¹ per cm³. Phonon drag and polarons are left out, and whether the crystal can be so doped or so heated isn't calculated.", "The remaining notes are on the crystal's structure and ground state.", "The gap in r²SCAN is typically 20 to 30% too narrow, by our tests."], "structure": {"cell": {"a": 3.792, "c": 6.6}, "sites": [["Y", "2d", "1/3", "2/3", 0.2831], ["O", "2d", "1/3", "2/3", 0.6292], ["S", "1a", 0, 0, 0]], "relaxed_in": "r²SCAN", "starting_structure": "a calculated one from the Materials Project"}, "values": {"net_doping_per_cm3": [1e+18, 1e+19, 1e+20, 1e+21], "seebeck_coefficient_microvolt_per_K": {"300 K": [-505, -309, -132, -38], "600 K": [-597, -400, -210, -76], "900 K": [-656, -458, -265, -111]}, "seebeck_coefficient_with_scattering_by_density_of_states_microvolt_per_K": {"300 K": [-453, -260, -94, -7], "600 K": [-543, -346, -159, -22], "900 K": [-593, -395, -203, -43]}, "seebeck_coefficient_by_axis_microvolt_per_K": {"a": {"300 K": [-504, -308, -132, -36], "600 K": [-596, -398, -209, -72], "900 K": [-652, -455, -262, -104]}, "c": {"300 K": [-506, -310, -134, -41], "600 K": [-601, -404, -215, -85], "900 K": [-665, -467, -275, -125]}}, "conductivity_over_relaxation_time_1e18_per_ohm_m_s": {"300 K": [0.04, 0.4, 3.9, 32], "600 K": [0.038, 0.38, 3.7, 31], "900 K": [0.035, 0.35, 3.5, 30]}, "conductivity_over_relaxation_time_by_axis_1e18_per_ohm_m_s": {"a": {"300 K": [0.044, 0.44, 4.2, 34], "600 K": [0.041, 0.41, 4.0, 33], "900 K": [0.038, 0.38, 3.7, 31]}, "c": {"300 K": [0.033, 0.33, 3.2, 29], "600 K": [0.031, 0.31, 3.1, 28], "900 K": [0.03, 0.3, 3.0, 28]}}, "fermi_level_above_the_conduction_band_bottom_eV": {"300 K": [-0.09, -0.02, 0.06, 0.29], "600 K": [-0.23, -0.11, 0.03, 0.28], "900 K": [-0.4, -0.22, -0.02, 0.25]}, "conductivity_mass_in_electron_masses": {"300 K": [0.7, 0.71, 0.72, 0.87], "600 K": [0.74, 0.75, 0.76, 0.9], "900 K": [0.8, 0.8, 0.81, 0.95]}, "seebeck_mass_in_electron_masses": {"300 K": [1.1, 1.1, 1.1, 1.3], "600 K": [1.1, 1.1, 1.1, 1.3], "900 K": [1.2, 1.2, 1.2, 1.4]}, "highest_power_factor_over_relaxation_time_1e10_W_per_m_K2_s": {"300 K": 6.8, "600 K": 19, "900 K": 36}, "doping_at_that_power_factor_per_cm3": {"300 K": 9e+19, "600 K": 3e+20, "900 K": 9e+20}, "seebeck_coefficient_at_that_power_factor_microvolt_per_K": {"300 K": -137, "600 K": -130, "900 K": -114}, "gap_of_these_bands_eV": 3.38}, "ground_state": {"method": "r²SCAN", "program": "dft", "energy_above_hull_meV_per_atom": 0, "magnetic_order": "none"}, "notes_on_the_results": {"notes": ["The bands have a gap of 3.38 eV, against a gap of 3.41 eV without spin–orbit coupling.", "Within 0.3 eV of their bottom, the conduction bands have minima at K (2 valleys) and at Γ (one valley, 0.29 eV higher). Valleys with a barrier of under 15 meV between them count as one."]}, "run_times": {"this_property": ["r²SCAN+SOC single point with band energies (5 atoms, 144 k-points, bands at 69 k-points): 18 s on 4 vCPUs (Intel Xeon).", "r²SCAN+SOC single point with band energies (5 atoms, 144 k-points, bands at 96 k-points): 9 s on 16 vCPUs (Intel Xeon).", "BoltzTraP2, band interpolation and Boltzmann transport (5 atoms, 4 bands, 129 irreducible k-points): 6 s on 4 vCPUs (AMD EPYC).", "BoltzTraP2, band interpolation and search for valleys (5 atoms, 4 bands, 129 irreducible k-points): 3 s on 4 vCPUs (AMD EPYC).", "Together these used 4.2 vCPU-minutes."]}}